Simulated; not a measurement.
{"formula": "Ta5Si", "space_group": "Cmmm", "property": "surface energy and work function", "of": {"face": "(0 0 1)", "termination": "half a plane of Ta2Si, with 3 Ta at 1.74 Å beneath it as cut"}, "method": {"name": "r²SCAN on a slab", "program": "dft", "known_error": "In our r²SCAN tests, work functions were 0.2 eV too low on average and up to 0.7 (37 faces of 16 crystals), and five elements' mean surface energies within 21% of measurement; compounds' are untested."}, "notes": ["The surface stress is rough: in our test on one face of a metal, it went from 0.8 to 1.9 N/m with the mesh and the thickness.", "The cut leaves half of one plane on each side, and a face that ends in a whole plane can have very different values.", "The cut breaks 43.9 Ta–Ta (2.77 to 3.49 Å) and 20.3 Ta–Si (2.77 to 3.09 Å) bonds per nm², for the two new faces together.", "The slab is bare and stoichiometric. A learned potential (PET-OMat) chose its cut and starting positions, from which r²SCAN relaxed it. A reconstruction may have been missed, and no other thickness was tried.", "The values leave out spin–orbit coupling."], "structure": {"cell": {"a": 4.441, "b": 13.338, "c": 3.486}, "sites": [["Ta", "2a", 0, 0, 0], ["Ta", "4i", 0, 0.3383, 0], ["Ta", "4j", 0, 0.161, 0.5], ["Si", "2c", 0.5, 0, 0.5]], "relaxed_in": "r²SCAN", "starting_structure": "a guess, made by putting other elements into a known structure and scaling its cell", "slab": {"atoms": 60, "thickness_A": 17.4, "surface_cell": {"a": 4.44, "b": 13.34, "gamma": 90.0}}}, "values": {"surface_energy_J_per_m2": 2.84, "work_function_eV": 3.79, "tensile_surface_stress_averaged_over_directions_N_per_m": 3.0, "outer_atoms_move_out_from_slab_middle_A": {"Ta": -0.25, "Si": -0.3}}, "ground_state": {"method": "r²SCAN", "program": "dft", "energy_above_hull_meV_per_atom": 163, "magnetic_order": "none"}, "notes_on_the_results": {"notes": ["Another cut of this face gives 2.77 J/m², as the mean of its two sides."]}, "run_times": {"this_property": ["The learned potential PET-OMat, first guess at the structure, which DFT may not use (6 atoms): 10 s on 4 vCPUs (AMD EPYC).", "The learned potential PET-OMat, screening and relaxations of candidate slabs, 3 runs (at most 112 atoms): from 33 s (1 face) to 2.2 min (13 faces) on 16 vCPUs (AMD EPYC), summing to 3.5 min.", "r²SCAN relaxation in a fixed cell, 5 runs (cell with vacuum): from 14 s (12 atoms, 99 k-points, 5 steps) to 1.9 min (60 atoms, 27 k-points, 6 steps) on 16 vCPUs (AMD EPYC), summing to 5.6 min.", "r²SCAN single point, 10 runs: from 10 s (12 atoms, 208 k-points, cell with vacuum) to 1.7 min (60 atoms, 65 k-points, cell with vacuum) on 16 vCPUs (AMD EPYC), summing to 6.7 min.", "Together these used 4.2 vCPU-hours.", "These runs were for 5 cuts of its faces together."]}}